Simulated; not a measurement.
{"series": "Si in place of Al at the grain boundaries of CuAl2 (θ phase)", "what_changes": "the boundary", "about": "These values are gathered from the members' own records, and the series may have further members that aren't given here. A pair of members is compared in the methods that have both. The methods disagree on it if two put it in opposite orders, each by more than any stated margin, and it's otherwise too close to tell if one is within that margin. Signs are counted likewise. A percentage is null where the mean size is within the margin. Agreement between methods doesn't show that they're right.", "quantities": [{"quantity": "segregation energy, in eV: the guest's lowest form at the boundary less its lowest in the bulk, so negative where it's bound", "methods_and_checks": ["r²SCAN relaxations, from a learned potential's search, with the other methods as single points on those structures, scaled to their own lattices. They're at 0 K, with one guest in a small periodic cell. A guest is kept to its named sort of site, in the bulk too, though it may prefer another. In our tests on 6 cases in conducting compounds, twice the area moved the lowest segregation energy by 0.03 eV on average (3% of the mean size, and at most 0.05 eV), and the change in the work of separation by 0.02 eV on average (2% of the mean size, and at most 0.03 eV). Harder searches on other potentials found a form over 0.05 eV lower, in the bulk or at the boundary, in 1 of 20 random cases, and on the faces in 1 of 20. The wider cells were of NiAl, RuAl and TiN, the searches were in those, ZrN and TaN, and neither had a silicide or an antisite. Too few measurements could be compared to pass or fail our segregation energies in conducting compounds. Against the only one, a loosely measured free energy in NiAl, r²SCAN bound the guest too strongly, by 438% of the measured size."], "members": [{"member": "(101)[010] symmetric tilt boundary", "r²SCAN": -0.06, "PBEsol": -0.03, "RPBE": -0.03}, {"member": "(112)[1-10] symmetric tilt boundary", "r²SCAN": -0.07, "PBEsol": -0.03, "RPBE": -0.03}, {"member": "Σ5 (310)[001] symmetric tilt boundary", "r²SCAN": -0.22, "PBEsol": -0.21, "RPBE": -0.19}, {"member": "(211) twin boundary", "r²SCAN": -0.09, "PBEsol": -0.08, "RPBE": -0.08}, {"member": "metastable form of the Σ5 (310)[001] symmetric tilt boundary", "r²SCAN": -0.44, "PBEsol": -0.32, "RPBE": -0.34}], "agreement": {"margin": 0.05, "all methods": {"on_each_member's_sign": {"agree": 3, "disagree": 0, "too_close_to_tell": 2}, "on_each_pair's_order": {"agree": 7, "disagree": 0, "too_close_to_tell": 3}}, "PBEsol against r²SCAN": {"on_each_member's_sign": {"agree": 3, "disagree": 0, "too_close_to_tell": 2}, "on_each_pair's_order": {"agree": 7, "disagree": 0, "too_close_to_tell": 3}, "mean_difference": 0.042, "mean_absolute_difference_as_percent_of_the_mean_size": 23.9, "mean_absolute_difference_in_changes_between_members_as_percent_of_their_mean_size": 27.5}, "RPBE against r²SCAN": {"on_each_member's_sign": {"agree": 3, "disagree": 0, "too_close_to_tell": 2}, "on_each_pair's_order": {"agree": 7, "disagree": 0, "too_close_to_tell": 3}, "mean_difference": 0.042, "mean_absolute_difference_as_percent_of_the_mean_size": 23.9, "mean_absolute_difference_in_changes_between_members_as_percent_of_their_mean_size": 20.9}}}, {"quantity": "change in the ideal work of separation, in eV for each guest, when the boundary is parted into two free faces, with the guest in its lowest form on or just under either face", "methods_and_checks": ["r²SCAN relaxations, from a learned potential's search, with the other methods as single points on those structures, scaled to their own lattices. They're at 0 K, with one guest in a small periodic cell. A guest is kept to its named sort of site, in the bulk too, though it may prefer another. In our tests on 6 cases in conducting compounds, twice the area moved the lowest segregation energy by 0.03 eV on average (3% of the mean size, and at most 0.05 eV), and the change in the work of separation by 0.02 eV on average (2% of the mean size, and at most 0.03 eV). Harder searches on other potentials found a form over 0.05 eV lower, in the bulk or at the boundary, in 1 of 20 random cases, and on the faces in 1 of 20. The wider cells were of NiAl, RuAl and TiN, the searches were in those, ZrN and TaN, and neither had a silicide or an antisite. Too few measurements could be compared to pass or fail our changes to cohesion in conducting compounds. r²SCAN had the right sign for 0 of 2 guests that mechanical tests find to strengthen NiAl's boundaries, or for 2 of 2 with the guest left where the cut finds it. No other compound was checked."], "members": [{"member": "(101)[010] symmetric tilt boundary", "r²SCAN": -0.34, "PBEsol": -0.18, "RPBE": -0.3}, {"member": "(112)[1-10] symmetric tilt boundary", "note": "So its faces are metastable, and the value of a guest that disturbs them is unsure by up to about 0.7 eV.", "r²SCAN": -0.75, "PBEsol": -0.6, "RPBE": -0.67}, {"member": "Σ5 (310)[001] symmetric tilt boundary", "r²SCAN": -0.26, "PBEsol": -0.08, "RPBE": -0.22}, {"member": "(211) twin boundary", "r²SCAN": -0.07, "PBEsol": -0.01, "RPBE": -0.07}, {"member": "metastable form of the Σ5 (310)[001] symmetric tilt boundary", "r²SCAN": -0.13, "PBEsol": -0.1, "RPBE": -0.16}], "agreement": {"margin": 0.05, "all methods": {"on_each_member's_sign": {"agree": 4, "disagree": 0, "too_close_to_tell": 1}, "on_each_pair's_order": {"agree": 9, "disagree": 0, "too_close_to_tell": 1}}, "PBEsol against r²SCAN": {"on_each_member's_sign": {"agree": 4, "disagree": 0, "too_close_to_tell": 1}, "on_each_pair's_order": {"agree": 9, "disagree": 0, "too_close_to_tell": 1}, "mean_difference": 0.116, "mean_absolute_difference_as_percent_of_the_mean_size": 37.4, "mean_absolute_difference_in_changes_between_members_as_percent_of_their_mean_size": 25.5}, "RPBE against r²SCAN": {"on_each_member's_sign": {"agree": 5, "disagree": 0}, "on_each_pair's_order": {"agree": 10, "disagree": 0}, "mean_difference": 0.026, "mean_absolute_difference_as_percent_of_the_mean_size": 12.3, "mean_absolute_difference_in_changes_between_members_as_percent_of_their_mean_size": 16.6}}}]}